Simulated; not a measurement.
{"formula": "PdPtCuAg", "space_group": "R3m", "property": "electric field gradients and quadrupole couplings", "method": {"name": "r²SCAN", "program": "our DFT code", "known_error": "These runs use's own PAW data, which differ from the ground state's."}, "notes": ["The gradients are for atoms at rest. Vzz is the tensor's principal value of largest size. A coupling is the size of eQVzz/h, for the isotope's tabulated quadrupole moment Q (Stone, IAEA, INDC(NDS)-0833, 2021).", "Spin–orbit coupling is left out, which can move the gradients at and beside Pt. In our tests it moved some heavy elements' by next to nothing, and Bi's in Bi₂Se₃ by over half.", "We haven't compared a gradient at Pt with measurement, so the known error doesn't cover it."], "caution": "Some of these results are doubtful; see the notes after them.", "structure": {"cell": {"a": 2.762, "c": 26.824}, "sites": [["Pd", "3a", 0, 0, 0], ["Pt", "3a", 0, 0, 0.1554], ["Cu", "3a", 0, 0, 0.744], ["Ag", "3a", 0, 0, 0.5786]], "relaxed_in": "r²SCAN", "starting_structure": "a calculated one from the Alexandria database"}, "values": {"sites": {"Pd": {"Vzz_1e21_V_per_m2": -0.33, "asymmetry": 0.0, "isotope": "105Pd", "quadrupole_coupling_size_MHz": 5.3, "highest_NQR_line_MHz": 1.59}, "Pt": {"Vzz_1e21_V_per_m2": 0.32, "asymmetry": 0.0, "Vzz_axis": "along c"}, "Cu": {"Vzz_1e21_V_per_m2": -2.49, "asymmetry": 0.0, "isotope": "63Cu", "quadrupole_coupling_size_MHz": 13.2, "highest_NQR_line_MHz": 6.61}, "Ag": {"Vzz_1e21_V_per_m2": -3.7, "asymmetry": 0.0}}}, "ground_state": {"method": "r²SCAN", "program": "our DFT code", "energy_above_hull_meV_per_atom": 39, "magnetic_order": "none"}, "notes_on_the_results": {"notes": ["At Pt, a coarser mesh of k-points changes the gradient by 7%.", "By Löwdin's projections in our DFT code, Pt's d orbitals hold 9.09 electrons, and dxy + dx²−y² − (dxz + dyz)/2 − dz² is −0.27, with z along the axis of Vzz. These counts move charge from anions to cations, so they compare only between sites with like neighbours, and to about 0.03 electron. A positive imbalance makes Vzz more positive, but uneven p orbitals, which aren't counted, often outweigh it.", "The gradient at Pd and Pt is what is left of large parts that cancel. In our repeats of gradients over 0.3 × 10²¹ V/m² that passed our other checks, our DFT code's and VASP's sizes differed by over a quarter at 3 of 36 sites of Pd.", "At Pd, Cu and Ag, a coarser mesh of k-points may change the gradient by up to a quarter, or by 0.04 × 10²¹ V/m² where it is small."]}, "run_times": {"this_property": ["Our DFT code, r²SCAN single point with electric field gradients (4 atoms, 21,296 k-points): 2.9 min on 4 vCPUs (Intel Xeon).", "Our DFT code, r²SCAN single point with electric field gradients on a coarser k-mesh as a check (4 atoms, 6,912 k-points): 2.2 min on 4 vCPUs (Intel Xeon).", "Our DFT code, r²SCAN single point (4 atoms, 3,456 k-points): 41 s on 4 vCPUs (AMD EPYC).", "Together these used 23 vCPU-minutes."]}}